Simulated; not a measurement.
{"formula": "La12Co6Sb", "space_group": "Im-3", "property": "electric field gradients and quadrupole couplings", "method": {"name": "r²SCAN", "program": "dft", "known_error": "In our tests on 74 crystals, none a known magnet or with a U, 83 quadrupole couplings lay typically 10% from the measured ones, but small ones can be far off, and in four salts with nearly degenerate d orbitals Fe's Mössbauer splittings were mostly 1.6 to 3 times too large."}, "notes": ["The gradients are for atoms at rest. Vzz is the tensor's principal value of largest size. A coupling is the size of eQVzz/h, for the isotope's tabulated quadrupole moment Q (Stone, IAEA, INDC(NDS)-0833, 2021).", "Spin–orbit coupling is left out, which can move the gradients at and beside Sb. In our tests it moved some heavy elements' by next to nothing, and Bi's in Bi₂Se₃ by over half.", "The remaining notes are on the crystal's structure and ground state.", "r²SCAN puts the magnetic metals Cr, Fe and Co too low in energy beside many of their compounds, so one that has been made can seem unstable, most of all where that element is among its competing phases.", "r²SCAN can give a metal moments that are too large, or that the real one lacks, and can choose the wrong order."], "caution": "Some of these results are doubtful; see the notes after them.", "values": {"sites": {"La": {"Vzz_1e21_V_per_m2": -7.5, "asymmetry": 0.61, "isotope": "139La", "quadrupole_coupling_size_MHz": 37.4, "highest_NQR_line_MHz": 7.69}, "Co": {"Vzz_1e21_V_per_m2": -4.31, "asymmetry": 0.03, "Vzz_axis": "along ⟨100⟩", "isotope": "59Co", "quadrupole_coupling_size_MHz": 43.8, "highest_NQR_line_MHz": 9.38}, "Sb": {"Vzz_1e21_V_per_m2": 0.1, "asymmetry": 0.35, "isotope": "121Sb", "quadrupole_coupling_size_MHz": 1.3, "highest_NQR_line_MHz": 0.382}}}, "structure": {"cell": {"a": 10.201}, "sites": [["La", "24g", 0, 0.1929, 0.3117], ["Co", "12e", 0.1114, 0, 0.5], ["Sb", "2a", 0, 0, 0]], "relaxed_in": "r²SCAN", "starting_structure": "a calculated one from the Alexandria database"}, "ground_state": {"method": "r²SCAN", "program": "dft", "energy_above_hull_meV_per_atom": 75, "magnetic_order": "ferrimagnetic"}, "notes_on_the_results": {"notes": ["Among the atoms of Co, Vzz lies along 3 different directions.", "By Löwdin's projections, Co's d orbitals hold 7.94 electrons, and dxy + dx²−y² − (dxz + dyz)/2 − dz² is 0.00, with z along the axis of Vzz. These counts move charge from anions to cations, so they compare only between sites with like neighbours, and to about 0.03 electron. A positive imbalance makes Vzz more positive, but uneven p orbitals, which aren't counted, often outweigh it.", "At La and Sb, a coarser mesh of k-points may change the gradient by up to a quarter, or by 0.04 × 10²¹ V/m² where it is small.", "The gradients are those of the magnetic state, whose order, uneven filling of the orbitals or slight distortion can give a site a gradient or an asymmetry that the structure's symmetry forbids. Where it makes a site's atoms differ, the largest is given. Vzz runs from −4.31 to −3.53 at Co and from −7.50 to −7.20 at La. An NQR line leaves out the hyperfine field of that order, which would split it.", "The remaining notes are on the crystal's structure and ground state.", "A non-collinear magnetic order, of which none was calculated, is likely to be lower."]}, "run_times": {"this_property": ["r²SCAN single point with electric field gradients, 2 runs (19 atoms, spin-polarised): 2.0 min (6×6×6 k-mesh) and 4.7 min (8×8×8 k-mesh) on 16 vCPUs (AMD EPYC).", "r²SCAN single point (19 atoms, 6×6×6 k-mesh, spin-polarised): 2.7 min on 16 vCPUs (AMD EPYC).", "Together these used 2.5 vCPU-hours."]}}